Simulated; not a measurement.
{"formula": "Rb2MnTe2", "space_group": "Ibam", "property": "dielectric response", "method": {"name": "r²SCAN+rVV10 finite displacements for the vibrations and the Born charges, by forces and Berry phases, and HSE06 perturbation theory for the electronic permittivity, at 0 K, in its magnetic order", "program": "dft", "known_error": "In our tests of this method on magnetic insulators in which HSE06 gave a value, most of them with a U, the electronic permittivity was typically 5% from the measured one (12 crystals, whose mean errors reached 10%), and the static one typically 7% (15, many measured at room temperature, whose mean errors reached 21%)."}, "notes": ["The indices and the reflectance, at normal incidence, hold well below the gap and above the vibrations, and the polarisability is by Clausius and Mossotti's relation. A single permittivity is a mean over directions, and the single index and the reflectance follow from the mean electronic permittivity. The principal indices are listed lowest first, and the birefringence is their spread.", "Tensors have x along a and y in the plane of a and b, and a Born tensor is that of the atom at its site's listed position, with a row for each direction of the field.", "The listed frequencies are harmonic, at Γ and transverse, with each degenerate set given once. Stability away from Γ wasn't calculated.", "The values leave out spin–orbit coupling.", "The remaining notes are on the crystal's structure and ground state.", "Without a U, the gap in r²SCAN+rVV10 of a compound with moments on an open d shell can be several times too narrow.", "With spin–orbit coupling a gap in r²SCAN+rVV10 is usually too narrow, so it needn't be nearer the real one than the gap without.", "r²SCAN+rVV10 can choose the wrong magnetic order, or give one to a crystal that really has none."], "caution": "Some of these results are doubtful; see the notes after them.", "values": {"static_permittivity": 6.8, "electronic_permittivity": 4.14, "ionic_permittivity": 2.66, "refractive_index": 2.03, "principal_refractive_indices": [1.973, 1.975, 2.151], "birefringence": 0.178, "reflectance_below_the_gap": 0.116, "electronic_polarisability_Å3_per_formula_unit": 23.6, "static_permittivity_tensor": [[6.77, 0, 0], [0, 6.1, 0], [0, 0, 7.52]], "electronic_permittivity_tensor": [[3.89, 0, 0], [0, 3.9, 0], [0, 0, 4.62]], "born_charges_e": [{"site": "Rb", "mean": 1.14, "tensor": [[1.18, 0.22, 0], [0.08, 1.16, 0], [0, 0, 1.09]]}, {"site": "Mn", "mean": 1.46, "tensor": [[1.03, 0, 0], [0, 1.05, 0], [0, 0, 2.3]]}, {"site": "Te", "mean": -1.87, "tensor": [[-1.7, -0.55, 0], [-0.54, -1.68, 0], [0, 0, -2.24]]}], "infrared_active_frequencies_cm-1": [56, 59, 70, 70, 80, 90, 90, 175, 188, 192], "permittivity_that_each_adds": [0.04, 0.11, 0.49, 0.06, 0.51, 0.33, 0.45, 0.45, 0.1, 0.11], "other_optical_frequencies_cm-1": [43, 50, 56, 58, 65, 69, 71, 74, 82, 85, 86, 91, 115, 128, 161, 162, 196], "highest_polar_longitudinal_frequency_cm-1": 201}, "structure": {"cell": {"a": 7.63, "b": 14.612, "c": 6.951}, "sites": [["Rb", "8j", 0.173, 0.3558, 0], ["Mn", "4a", 0, 0, 0.25], ["Te", "8j", 0.1921, 0.105, 0]], "relaxed_in": "r²SCAN+rVV10", "starting_structure": "a measured one from the Crystallography Open Database"}, "ground_state": {"method": "r²SCAN+rVV10", "program": "dft", "energy_above_hull_meV_per_atom": 0, "magnetic_order": "antiferromagnetic"}, "notes_on_the_results": {"notes": ["Those differ slightly, which adds to the error of any difference between the runs, and can by itself fail a check.", "Perturbation theory here doesn't take r²SCAN with spin, so the electronic permittivity is HSE06's, on the same structure. The field's k-mesh was a little too coarse. So HSE06's response is corrected by half of the change that PBEsol+U shows from that mesh to a converged one, since HSE06's electronic permittivity changed by about that share in our tests. Uncorrected, the mean electronic permittivity is 4.10.", "Of the 2.66 that the ions add to the mean permittivity, 0.51 comes from the vibration at 80 cm⁻¹ (kinetic energy 64% Rb and 28% Te), 0.49 from that at 70 cm⁻¹ (66% Te and 34% Rb) and 0.45 from that at 175 cm⁻¹ (81% Mn and 19% Te). The lowest vibration that adds 0.1 or more is at 59 cm⁻¹ (54% Rb and 46% Te), and adds 0.11. The polar vibrations' mean frequency, weighted by what each adds and taken over inverse squares, is 88 cm⁻¹.", "The lowest optical vibration's kinetic energy is 88% Te and 12% Rb, and the highest one's 76% Mn and 23% Te.", "The structure's symmetry forbids piezoelectricity.", "For comparison, the crystal was relaxed again and calculated wholly in PBEsol, with a U of 3.9 eV on Mn, without dispersion forces. Its volume there is 1.0% larger. Its gap on the k-mesh is then 2.26 eV. That gives a mean electronic permittivity of 4.54 and a static one of 7.99, with the lowest vibration at 41 cm⁻¹. That relaxation, and any run in PBEsol with phonons or Berry phases, count in this record's times, but not in its values."]}, "run_times": {"this_property": ["r²SCAN+rVV10 finite-difference Γ-point phonons with their ground state (10 atoms, 48 k-points, spin-polarised): 3.1 min on 16 vCPUs (AMD EPYC).", "r²SCAN+rVV10 single point with Berry-phase polarisation, 11 runs (10 atoms, 5×5×5 k-mesh, spin-polarised): 21 to 41 s each on 16 vCPUs, summing to 5.7 min.", "HSE06 single point (10 atoms, 16 k-points, spin-polarised): 50 s on 16 vCPUs (Intel Xeon).", "HSE06 DFPT permittivity and Born charges with their ground state (10 atoms, 16 k-points, spin-polarised): 27 min on 32 vCPUs (AMD EPYC).", "PBEsol+U single point, 2 runs (10 atoms, spin-polarised): 15 s (32 k-points) and 21 s (120 k-points) on 4 vCPUs (AMD EPYC).", "PBEsol+U single point with band energies, 2 runs (10 atoms, 120 k-points, spin-polarised): 15 s (bands at 30 k-points) and 17 s (bands at 31 k-points) on 16 vCPUs (AMD EPYC).", "PBEsol+U single point with band energies, 2 runs (10 atoms, 120 k-points, spin-polarised): 26 s (bands at 13 k-points) and 33 s (bands at 8 k-points) on 4 vCPUs (AMD EPYC).", "PBEsol+U DFPT permittivity and Born charges with their ground state (10 atoms, 16 k-points, spin-polarised): 82 s on 16 vCPUs (AMD EPYC).", "PBEsol+U DFPT permittivity and Born charges with their ground state (10 atoms, 48 k-points, further k-points of its own for the field's response, spin-polarised): 51 s on 16 vCPUs (AMD EPYC).", "PBEsol+U relaxation (10 atoms, 32 k-points, spin-polarised, 5 steps): 27 s on 4 vCPUs (AMD EPYC).", "PBEsol+U relaxation (10 atoms, 120 k-points, spin-polarised, 2 steps): 13 s on 16 vCPUs (AMD EPYC).", "PBEsol+U DFPT Γ-point phonons, permittivity and Born charges with their ground state (10 atoms, 48 k-points, further k-points of its own for the field's response, spin-polarised): 97 s on 16 vCPUs (AMD EPYC).", "Together these used 18 vCPU-hours."]}}